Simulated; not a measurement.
{"title": "Ligand's substitution by a radical, on α-cristobalite SiO₂(101) with 4.9 single silanols per nm²: first HfCp(NMe₂)₃ binds at O–H and loses NMe₂ as HNMe₂; and in this step the radical OH replaces the grafted group's NMe₂, which leaves as a radical", "sort": "ligand's substitution by a radical", "process": "Steps of this sort occur in a plasma's half-cycle of atomic layer deposition. These molecules and this surface are one of many combinations that were calculated for comparison, and need not be a working process.", "equation": "O–Hf(C₅H₅)(NMe₂)₂* + OH → O–Hf(C₅H₅)(NMe₂)(OH)* + NMe₂", "notation": "A star marks what is bound to the surface. The atoms before a grafted atom count the surface's hydrogens that its ligands have taken, and it may be bonded to more. Cp is cyclopentadienyl and NMe₂ is dimethylamido.", "surface": "α-cristobalite SiO₂(101) with 4.9 single silanols per nm², carrying the product of O–H* + HfCp(NMe₂)₃ → O–Hf(C₅H₅)(NMe₂)₂* + HNMe₂. Its Hf atom is bonded to one O of the face's own", "molecules": ["HfCp(NMe₂)₃, (cyclopentadienyl)tris(dimethylamido)hafnium", "OH, hydroxyl radical"], "series": [{"series": "on several surfaces: first HfCp(NMe₂)₃ binds at X–H and loses NMe₂ as HNMe₂; and in this step the radical OH replaces the grafted group's NMe₂, which leaves as a radical", "what_changes": "the surface", "here": "α-cristobalite SiO₂(101) with 4.9 single silanols per nm²"}, {"series": "on α-cristobalite SiO₂(101) with 4.9 single silanols per nm²: first M(C₅H₅)(NMe₂)₃ binds at O–H and loses NMe₂ as HNMe₂; and in this step the radical OH replaces the grafted group's NMe₂, which leaves as a radical", "what_changes": "the central atom M", "here": "Hf"}, {"series": "on α-cristobalite SiO₂(101) with 4.9 single silanols per nm²: first a precursor of Hf binds at O–H and loses NMe₂ as HNMe₂; and in this step the radical OH replaces the grafted group's NMe₂, which leaves as a radical", "what_changes": "the rest of the precursor", "here": "HfCp(NMe₂)₃"}, {"series": "on α-cristobalite SiO₂(101) with 4.9 single silanols per nm²: first HfCp(NMe₂)₃ binds at O–H and loses NMe₂ as HNMe₂; and in this step the radical R replaces the grafted group's NMe₂, which leaves as a radical", "what_changes": "the radical R", "here": "OH"}], "method": {"slab": "The slab was cut from the bulk crystal, with two sheets of tetrahedra. Its lowest layers are held at the bulk's places, and their cut bonds are capped with H. Its top was annealed with the learned potential PET-MAD-S 1.6, and r²SCAN+rVV10 then chose among several forms. The cell has r²SCAN+rVV10's own lattice constants. For this record DFT relaxed all but the 40 held atoms of the slab's 140 (HfSi₃₂C₉H₃₂N₂O₆₄), in a periodic cell of 12.86 by 12.86 Å at 99° (1.63 nm²) that is 25 Å high.", "dft": "Plane-wave PAW DFT in our DFT code, with a cutoff of 540 eV (around which the plane waves fade out), the Γ point alone, Gaussian smearing of 0.01 eV and a dipole correction. Each gas is one molecule in a box, at the same cutoff. Structures were converged on r²SCAN+rVV10's own forces, to 0.03 eV/Å unless a doubt says otherwise, by our optimiser, in which a learned potential only chooses the next point. Each energy is then a single point with a search for lower electronic states, magnetic ones included. The values in HSE06-D3(BJ), rev-vdW-DF2, RPBE and ωB97M-V are such single points on r²SCAN+rVV10's structures, and not those methods' own minima or saddles. RPBE has no dispersion term, so can put a state that dispersion binds, as it does a large adsorbed molecule, far too high.", "search": "Paths were searched with the potential PET-MAD (PET-MAD-S 1.6, learned from r²SCAN without spin), with D3(BJ) added. From 2 choices of reacting atoms it relaxed 160 poses with the bonds half made, tried to climb from 26 of them to saddles, and drove the bonds from 52 other starts, and found 0 paths. A path, or another reaction altogether, may exist.", "zero_point_terms": "They are harmonic, from the vibrations of 12 atoms at and around the reacting bonds, with all the others held. Each is for r²SCAN+rVV10's own states, and needn't suit a method whose value is between others.", "warnings": "The optimiser's points go through the program's interface for dynamics, which can warn of a trajectory's energy whenever the search jumps to an unrelated structure. A real change of electronic state at a given structure shows against its single point, and is then listed as a doubt."}, "known_errors": ["This sort of step hasn't been checked against measurements. Where 17 of our saddles' energies from the gas were set against experiments, mostly for small molecules on silicon and metals, r²SCAN+rVV10 was off by 0.38 eV on average (70% of their mean size), and too low in 16. On the same structures the error was 0.30 eV (55%) in rev-vdW-DF2, 0.28 eV (51%) in RPBE.", "In 97 random steps of this kind, searched with one potential, a second search with twice the tries found a path more than 0.1 eV lower, or one with no barrier, in 16, where barriers averaged 0.9 eV. Three slower ones hadn't ended, and neither search can find a mechanism that wasn't among its routes.", "On our structures, mostly of non-metals, VASP's single points repeated 133 of r²SCAN+rVV10's barriers to 0.008 eV on average (1% of their mean size), and 159 reaction energies to 0.012 eV (1%). A finer k-mesh moved such values by under 0.01 eV on average (under 1%), and by 0.17 eV at most.", "Energies are electronic ones, extrapolated to no smearing, with no zero-point, thermal or entropy terms and no spin–orbit coupling. They hold for this slab and coverage, and the slab's size wasn't varied for this case."], "reacting_bonds": {"where_the_product's_search_began": "at the grafted Hf", "bonds_to_form": ["Hf112–O141"], "bonds_to_break": ["Hf112–N133"]}, "outcome": "No path for this step was found, so the barrier is unknown. One search ended thus: “The search with the potential found no path.” The product is the lowest that a separate search with the potential found, relaxed by DFT.", "values": [{"quantity": "barrier", "definition": "No path was found.", "eV": null}, {"quantity": "reaction energy", "definition": "The energy of the products apart less that of the reactants apart. It's negative where the step releases energy.", "eV": {"r²SCAN+rVV10": -1.76, "HSE06-D3(BJ)": -1.66, "rev-vdW-DF2": -1.77, "RPBE": -2.14, "ωB97M-V": -1.64}, "agreement": "The slab's 4 methods with dispersion agree on the sign, and span 0.13 eV, or 7% of r²SCAN+rVV10's value. RPBE, without dispersion, has the same sign as r²SCAN+rVV10.", "zero_point_term_to_add_eV": {"r²SCAN+rVV10": 0.0}}], "states": {"about": "All of these are r²SCAN+rVV10's, unless a key names another method. An atom's number is its place in the cell, and a bonded neighbour is any atom within about 1.3 times the sum of the covalent radii, which at a saddle can be a mere contact. Stiff vibrations are the harmonic ones above 1300 cm⁻¹, of the atoms around the reacting bonds alone. Atoms' moments are Hirshfeld's. A slab's gap and edges are those of the whole thin slab at its k-points, surface states and underside included, so they aren't the material's own. Where a molecule has no bound empty level, its LUMO is a state of its box. The dipole is the whole cell's, and is positive where its positive end is on top.", "in_order": [{"state": "the surface before the step", "is": "a minimum", "lengths_Å": {"Hf112–N133": 2.01}, "bonded_neighbours_Å": {"Hf112": "O98 1.98, N133 2.01, N124 2.10, C114 2.48, C113 2.48, C117 2.50, C115 2.51, C116 2.52, C134 2.80", "N133": "C132 1.44, C134 1.46, Hf112 2.01"}, "bader_charges_e": {"Hf112": 2.42, "N133": -1.25}, "gap_eV": {"r²SCAN+rVV10": 4.27, "HSE06-D3(BJ)": 5.05}, "band_edges_from_the_vacuum_eV": {"r²SCAN+rVV10": {"highest_filled": -5.33, "lowest_empty": -1.06}, "HSE06-D3(BJ)": {"highest_filled": -5.92, "lowest_empty": -0.87}}, "dipole_e_Å": 0.47}, {"state": "the arriving gas", "is": "a molecule of HO", "stiff_vibrations_per_cm": [3717], "bonded_neighbours_Å": {"O141": "H142 0.97"}, "bader_charges_e": {"O141": -0.56}, "moments_muB": {"molecule": 1.0, "O141": 0.96}, "homo_lumo_gap_eV": {"r²SCAN+rVV10": 2.34, "HSE06-D3(BJ)": 4.1}}, {"state": "the surface after the step", "is": "a minimum", "lengths_Å": {"Hf112–O141": 1.98}, "stiff_vibrations_per_cm": [3727], "bonded_neighbours_Å": {"Hf112": "O98 1.95, O141 1.98, N124 2.03, C115 2.49, C114 2.50, C116 2.51, C117 2.53, C113 2.53", "O141": "H142 0.97, Hf112 1.98"}, "bader_charges_e": {"Hf112": 2.49, "O141": -1.26}, "gap_eV": {"r²SCAN+rVV10": 4.2, "HSE06-D3(BJ)": 5.18}, "band_edges_from_the_vacuum_eV": {"r²SCAN+rVV10": {"highest_filled": -5.58, "lowest_empty": -1.38}, "HSE06-D3(BJ)": {"highest_filled": -6.16, "lowest_empty": -0.98}}, "dipole_e_Å": 0.37}, {"state": "the leaving gas", "is": "a molecule of C₂H₆N", "bonded_neighbours_Å": {"N133": "C132 1.43, C134 1.43"}, "bader_charges_e": {"N133": -0.78}, "moments_muB": {"molecule": 1.0, "N133": 0.74}, "homo_lumo_gap_eV": {"r²SCAN+rVV10": 3.26, "HSE06-D3(BJ)": 4.39}}]}, "structures": {"about": "Positions in Å of the reacting groups and the atoms that hold them, with the vacuum along +z. The slab is periodic in its plane, so two bonded atoms may be printed a cell apart. The minima and saddles are r²SCAN+rVV10's.", "the surface before the step": "Hf112 1.25 11.33 15.88; C132 -1.61 10.36 17.13; N133 -0.69 11.17 16.37; C134 -1.40 12.15 15.57; H135 -2.35 9.89 16.47; H136 -1.09 9.57 17.67; H137 -2.17 10.96 17.86; H138 -0.71 12.71 14.92; H139 -1.92 12.90 16.19; H140 -2.14 11.68 14.91", "the surface after the step": "Hf112 1.60 11.61 15.66; O141 2.65 13.30 15.65; H142 3.53 13.24 15.25"}, "run_times": ["search for the lowest product with the learned potential PET-MAD and D3(BJ), 2 runs (142 to 150 atoms): 439 to 647 s each on 16 vCPUs (AMD EPYC, Intel Xeon).", "first guesses at the step's saddles with the learned potential PET-MAD and D3(BJ) (150 atoms): 430 s on 16 vCPUs (Intel Xeon).", "relaxations with a learned potential, and not DFT (140 atoms): 47 s on one shared H100.", "checks of the proposed structures with the learned potential PET-MAD and D3(BJ) (150 atoms): 74 s on 8 vCPUs (AMD EPYC).", "r²SCAN+rVV10 relaxation in our DFT code, with the learned potential PET-MAD choosing the steps, 14 runs (112 to 140 atoms): 32 to 200 s each on 16 vCPUs (AMD EPYC, Intel Xeon).", "r²SCAN+rVV10 single point in our DFT code, with a search for lower electronic states, 14 runs (112 to 140 atoms): 43 to 204 s each on 16 vCPUs (AMD EPYC, Intel Xeon).", "r²SCAN+rVV10 relaxation of a molecule in our DFT code, with the learned potential PET-MAD choosing the steps (38 atoms): 103 s on 16 vCPUs (AMD EPYC).", "r²SCAN+rVV10 single point of a molecule in our DFT code, with a search for lower electronic states (38 atoms): 48 s on 16 vCPUs (AMD EPYC).", "search for the step's paths with the learned potential PET-MAD and D3(BJ) (142 atoms): 9,250 s on 16 vCPUs (AMD EPYC).", "r²SCAN+rVV10 relaxation of a molecule in our DFT code, with the learned potential PET-MAD choosing the steps, 2 runs (2 to 9 atoms): 30 to 164 s each on 8 vCPUs (AMD EPYC).", "r²SCAN+rVV10 single point of a molecule in our DFT code, with a search for lower electronic states, 2 runs (2 to 9 atoms): 20 to 57 s each on 8 vCPUs (AMD EPYC, Intel Xeon).", "rev-vdW-DF2 single point of a molecule in our DFT code, with a search for lower electronic states, 2 runs (2 to 9 atoms): 20 to 40 s each on 8 vCPUs (AMD EPYC, Intel Xeon).", "RPBE single point of a molecule in our DFT code, with a search for lower electronic states, 2 runs (2 to 9 atoms): 9 to 15 s each on 8 vCPUs (AMD EPYC).", "HSE06-D3(BJ) single point of a molecule in our DFT code, with a search for lower electronic states, 2 runs (2 to 9 atoms): 11 to 27 s each on 8 vCPUs (AMD EPYC, Intel Xeon).", "ωB97M-V single point of a molecule in our DFT code, with a search for lower electronic states, 2 runs (2 to 9 atoms): 33 to 56 s each on 8 vCPUs (AMD EPYC).", "rev-vdW-DF2 single point in our DFT code, with a search for lower electronic states, 4 runs (133 to 140 atoms): 48 to 83 s each on 16 vCPUs (AMD EPYC).", "RPBE single point in our DFT code, with a search for lower electronic states, 4 runs (133 to 140 atoms): 34 to 94 s each on 16 vCPUs (AMD EPYC, Intel Xeon).", "HSE06-D3(BJ) single point in our DFT code, with a search for lower electronic states, 3 runs (133 to 140 atoms): 14 to 20 s each on one H200.", "ωB97M-V single point in our DFT code, with a search for lower electronic states, 3 runs (133 to 140 atoms): 25 to 30 s each on one H200.", "r²SCAN+rVV10 force constants by finite differences in our DFT code, 4 runs (133 to 140 atoms): 190 to 916 s each on 16 vCPUs (AMD EPYC, Intel Xeon).", "r²SCAN+rVV10 force constants by finite differences in our DFT code, 2 runs (2 to 9 atoms): 64 to 464 s each on 8 vCPUs (AMD EPYC, Intel Xeon).", "r²SCAN+rVV10 search for saddles and their ends in our DFT code, with the learned potential PET-MAD choosing the steps (142 atoms): 14,998 s on 16 vCPUs (Intel Xeon 6975P-C).", "HSE06-D3(BJ) single point in our DFT code, with a search for lower electronic states (133 atoms): 331 s on 16 vCPUs (Intel Xeon).", "a run of our DFT code that needed more memory (133 atoms): 785 s on 16 vCPUs (AMD EPYC).", "ωB97M-V single point in our DFT code, with a search for lower electronic states (133 atoms): 1,237 s on 32 vCPUs (AMD EPYC 9755)."]}